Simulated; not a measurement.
{"formula": "ZrI3", "space_group": "Pmmn", "property": "relaxed structure and ground state", "method": {"name": "r²SCANh", "program": "dft", "in_general": "The crystal is relaxed with density functional theory in a plane-wave PAW code, using r²SCANh, a hybrid of r²SCAN with a tenth of exact exchange, with spin. DFT starts from a learned potential's guess (PET-MAD or PET-OMat) where that lies near the starting structure, and from the starting structure too where the guess goes far. A few collinear magnetic orders are tried wherever a moment survives, and the relaxation keeps the starting symmetry unless such an order lowers it. All this is at 0 K, for perfectly ordered crystals, without zero-point energy, spin–orbit coupling, a Hubbard U or long-range dispersion forces. Here r²SCAN relaxes each crystal first and searches its magnetic orders. r²SCANh then relaxes it again on a coarser k-mesh, and its energy is corrected to the usual mesh by the change that r²SCAN shows between the two. That leaves an error of about 2 meV per atom in an insulator, and up to 20 in a metal. Where both functionals give a crystal no moments and a gap of over 0.15 eV, and r²SCAN shows that the coarser mesh displaces its structure, that is corrected in the same way.", "caveats": ["Spin–orbit coupling, which is left out, may narrow this gap. In our tests on 207 iodides, pooled over methods from PBE and r²SCAN to hybrids and G₀W₀, it took 0.2 eV off the gap in the median, and up to 0.5.", "An early structure has it in P6₃/mcm. This is the later one, in Pmmn, with Zr in pairs."]}, "values": {"volume_Å3_per_atom": 41.72, "density_g_per_cm3": 4.7, "formation_energy_eV_per_atom": -1.183, "band_gap_eV": 1.07, "least_direct_gap_eV": 1.14, "magnetic_order": "none"}, "structure": {"origin_choice": 2, "cell": {"a": 6.707, "b": 13.118, "c": 7.587}, "sites": [["Zr", "4f", 0.0214, 0.25, 0.246], ["I", "2a", 0.25, 0.25, 0.9254], ["I", "2b", 0.25, 0.75, 0.4458], ["I", "4e", 0.25, 0.0895, 0.4067], ["I", "4e", 0.25, 0.5957, 0.9076]], "relaxed_in": "r²SCANh", "starting_structure": "a calculated one from the Materials Project", "before_relaxation": {"space_group": "Pmmn", "origin_choice": 2, "cell": {"a": 6.68, "b": 13.194, "c": 7.6}, "sites": [["Zr", "4f", 0.0178, 0.25, 0.2469], ["I", "2a", 0.25, 0.25, 0.9266], ["I", "2b", 0.25, 0.75, 0.4424], ["I", "4e", 0.25, 0.0904, 0.4076], ["I", "4e", 0.25, 0.595, 0.9081]]}}, "notes_on_the_results": {"notes": ["Relaxed ZrI₃: space group Pmmn, 16 atoms in the primitive cell, 41.72 Å³ per atom, 4.70 g/cm³", "Neighbours: Zr has 6 I (3 at 2.88 and 3 at 2.96 Å) and 2 Zr at 3.07 and 3.64 Å [ZrI₆ octahedron, angles 86 to 94°]. I1 has 2 Zr at 2.88 Å (64° apart). I2 has 2 Zr at 2.96 Å (76° apart). I3 has 2 Zr at 2.88 Å (64° apart). I4 has 2 Zr at 2.96 Å (76° apart).", "The strongest bonds, judged by their lengths, form chains, and the shortest contact between those is I–I at 4.33 Å.", "Formation energy: −1.183 eV per atom, from ω-Zr (space group P6/mmm; r²SCANh puts this form 13 meV per atom lower than hcp Zr) and solid I₂ (space group Cmce).", "Magnetism: no moments. No lower state with moments came from a search in r²SCAN.", "r²SCAN had relaxed the crystal to 41.76 Å³ per atom.", "Band gap (r²SCANh): 1.07 eV, indirect, from the zone-boundary point k = (0.5, 0.5, 0.5) to the zone-boundary point k = (0, 0.5, 0.5). The least direct gap is 1.14 eV, at the zone-boundary point k = (0.5, 0.5, 0.5). Spin–orbit coupling, which is left out, may narrow this gap. In our tests on 207 iodides, pooled over methods from PBE and r²SCAN to hybrids and G₀W₀, it took 0.2 eV off the gap in the median, and up to 0.5. On this structure r²SCAN's gap is 0.50 eV, and its least direct gap is 0.56 eV. Here k is in the reciprocal axes of the conventional cell."]}, "run_times": {"this_calculation": ["The learned potential PET-MAD, first guess at the structure, which DFT may not use (16 atoms): 13 s on 4 vCPUs (AMD EPYC).", "r²SCAN single point, 6 runs (16 atoms): from 9 s (18 k-points, light settings) to 26 s (18 k-points, spin-polarised, light settings) on 4 vCPUs (AMD EPYC), summing to 1.8 min.", "r²SCAN relaxation, 2 runs (16 atoms): 19 s (36 k-points, 6 steps) and 19 s (72 k-points, 2 steps) on 16 vCPUs (AMD EPYC).", "r²SCANh relaxation (16 atoms, 18 k-points, 6 steps): 69 s on 32 vCPUs (AMD EPYC).", "r²SCAN single point with band energies, 2 runs (16 atoms, 36 k-points): 16 s (bands at 30 k-points) and 28 s (bands at 72 k-points) on 16 vCPUs (Intel Xeon).", "r²SCAN single point with band energies (16 atoms, 36 k-points, bands at 10 k-points): 16 s on 4 vCPUs (AMD EPYC).", "r²SCANh single point (16 atoms, 24 k-points): 20 s on 32 vCPUs (AMD EPYC).", "r²SCANh single point with band energies (16 atoms, 24 k-points, bands at 2 k-points): 56 s on 32 vCPUs (AMD EPYC).", "Together these used 1.8 vCPU-hours."]}}